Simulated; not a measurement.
{"formula": "SrCo2P4", "space_group": "I4/mmm", "property": "magnetic ground state among collinear orders", "method": {"name": "r²SCAN", "program": "dft", "known_error": "On metals of V to Ni other than oxides and halides in our tests, it told rightly whether a magnet has a net moment or is an antiferromagnet in 82 of 96, made strong magnets' net moments 14% too large on average, and gave moments to 13 of 22 that have no magnetic order. Its competing phases and elements may have used any of our builds. Put on one zero, their energies agreed within 0.13 meV per atom in nine of ten, but about one magnetic run in fifty ended in another state."}, "notes": ["The moments are spins alone, and a site's is that within a sphere whose radius is about 0.4 of its atom's shortest bond.", "The polarisation is averaged over about 0.1 eV.", "Moments that are too large can reverse the polarisation's sign, as they do in iron.", "r²SCAN puts the magnetic metals Cr, Fe and Co too low in energy beside many of their compounds, so one that has been made can seem unstable, most of all where that element is among its competing phases.", "In our tests r²SCAN made most magnetic metals' net moments too large, a few by over half. A weak moment can be several times too large, and even a large one may not be real."], "caution": "Some of these results are doubtful; see the notes after them.", "values": {"magnetic_order": "ferromagnetic", "kind_of_order_is_decided_in_this_method": false, "net_moment_μB_per_formula_unit": 0.72, "magnetisation_T": 0.073, "site_moments_μB": {"Co": 0.39}, "spin_polarisation_at_fermi_level_percent": 4, "list_of_orders": [{"order": "spins opposed in half of the Co–Co pairs at 4.65 Å", "energy_meV_per_magnetic_atom": -1.7}, {"order": "parallel spins", "energy_meV_per_magnetic_atom": 0}, {"order": "spins opposed in all of the Co–Co pairs at 4.65 Å (0.3 μB on Co)", "energy_meV_per_magnetic_atom": 4.3}, {"order": "no moments", "energy_meV_per_magnetic_atom": 10.3}]}, "structure": {"cell": {"a": 6.578, "c": 5.333}, "sites": [["Sr", "2a", 0, 0, 0], ["Co", "4d", 0, 0.5, 0.25], ["P", "8j", 0.2575, 0.5, 0]], "relaxed_in": "r²SCAN", "starting_structure": "a calculated one from the Alexandria database"}, "ground_state": {"method": "r²SCAN", "program": "dft", "energy_above_hull_meV_per_atom": 57}, "notes_on_the_results": {"notes": ["By their coarse meshes of k-points, the list's energies can be several meV off.", "The magnetic order is undecided, since the lowest states are too close to rank with confidence. One of them has opposed spins and no net moment, and the values are for another. DFT often gives a metal weak moments that the real one lacks, so this one's may not be real.", "No state is clearly lower than this one, of those found from ten collinear starts. The list's distances and energies, per Co, are from rougher runs with fewer k-points, on the structure relaxed from parallel spins. With the two compared states relaxed and with the full k-points, the best other state lies 0.3 meV per Co lower. That is so slight that parallel spins are shown by convention."]}}